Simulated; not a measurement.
{"material": "A free film of polar orthorhombic (Pca2₁) Hf0.5Zr0.5O2 with (111) faces, 6 layers of cations thick, in a 1×2 cell, at its crystal's own lattice, with 2 × (OH⁻ added on the polarisation's positive face and H⁺ added on its negative one) in the cell", "series": ["A free film of a compound in the phase polar orthorhombic (Pca2₁) with (111) faces, 6 layers of cations thick, in a 1×2 cell, at its crystal's own lattice, with 2 × (OH⁻ added on the polarisation's positive face and H⁺ added on its negative one) in the cell. What changes is the compound."], "method": "Plane-wave PAW DFT in VASP 6.6.1, with static nuclei and a 600 eV cutoff, on a neutral periodic film of Zr24Hf24O98H4 with 14 Å of vacuum and a dipole correction. It was cut from the crystal's r²SCAN+rVV10 structure (indexed on a cell of 5.248, 5.039 and 5.061 Å at 90.0°, 90.2° and 90.0°), with a face of 7.142 × 14.551 Å at 60.9°. Hf and Zr fill alternate planes, which cross the film. Energies are on a 1×1 k-mesh that is shifted off Γ. Levels are on a 2×1 one with Γ, which can miss a band's edge, and so are HSE06's energies, as differences from r²SCAN+rVV10's. One-shot HSE06 is HSE06's energy and levels on r²SCAN+rVV10's orbitals, without self-consistency. There is no vibrational energy, substrate or electrode. The learned potential PET-MAD, with an electrostatic term of ours, relaxed 890 arrangements of a face on 1 cut of the crystal, with the inside held, and then 48 whole films. It also relaxed 1 start made from the forms that like films take at another thickness or strain, in a smaller cell or in a like compound, or from its own with Hf and Zr exchanged. With steps from PET-MAD, r²SCAN+rVV10 relaxed 3 structures, and this is the lowest that keeps the phase. The others ended +0.05 and +0.11 eV from it. No larger cell was searched, and no other phase unless this film or a like one fell into it. Its cations were cut only as they can be in the face's smallest cell. Every atom was free, with no symmetry. The other functionals' values are single points on that structure and on its crystal's. By our own marks, a film keeps its phase if at most a twentieth of its middle layers' bonds break, as few are new, and as vectors they lie within 0.35 Å of the crystal's on average. A bond that moves by over 1.2 Å counts as broken.", "known_errors": ["We have no measured energy for this sort of ending.", "The crystals' ionisation energies in HSE06, one-shot or self-consistent, against 9 from photoemission on oxides and GaN: 7% off on average (our mark is 10%), and 3 are too large in size; the changes between them are 71% off (mark 50%), and 24 of 27 go the right way. This missed our marks.", "A search with twice the effort, from another seed, found a lower form, by over 0.02 J/m², in 3 of 34 films with an ending or moved ions that keep their phase. The largest gain was 0.09 J/m², or 8% of their mean surface energy.", "The records give the forms so found, but a film with no such start may have missed as much.", "With hydrogen on the faces, the levels depend on which of several nearly tied arrangements is lowest. In 33 of our first 94 watered films with several forms, those within 0.1 eV of each other differed by over 0.5 eV in the vacuum's step, and by up to 1.9 eV, or 30% of an ionisation energy.", "In PBEsol, Quantum ESPRESSO's energies for each area differ from VASP's by 1.1% on average, in 82 of our bare films.", "On average over the 306 of our bare Hf0.5Zr0.5O2 films that had both, one-shot HSE06 differs from self-consistent HSE06 by 0.2% in the energy for each area, +0.05 eV (+0.6%) in the ionisation energy and +0.13 eV (+2.4%) in the gap."], "thickness_at_the_crystal's_density_nm": 1.77, "r²SCAN+rVV10_phase": "Of the 162 bonds that its middle has as cut, it has broken 0, and it has made 0 new. As vectors they lie 0.03 Å from the crystal's. The coordination there is 6.8. So it keeps its phase.", "energies": {"about": "The film's energy over that of its crystal and the gases, for the area of its two faces, so it's their mean. The cell takes up 2 H2O, as free molecules at 0 K.", "surface_energy_J_per_m2": {"r²SCAN+rVV10": 1.225, "r²SCAN": 1.011, "PBEsol": 0.966, "LDA": 1.137, "one-shot HSE06": 0.944, "spread_as_percent_of_the_main_value": 23}, "the_compound's_usual_phase": "monoclinic (P2₁/c)", "the_film's_energy_over_that_phase's_crystal_and_the_gases_meV_per_cation": {"r²SCAN+rVV10": 327.9, "r²SCAN": 293.4, "PBEsol": 283.2, "LDA": 311.6, "one-shot HSE06": 288.9}, "its_own_crystal's_part_of_that_meV_per_cation": {"r²SCAN+rVV10": 38.7, "r²SCAN": 54.6, "PBEsol": 55.2, "LDA": 43.3, "one-shot HSE06": 66.1}, "energy_of_the_change_from_the_bare_film_eV": {"for": "each pair of charges", "r²SCAN+rVV10": -2.659, "r²SCAN": -2.445, "PBEsol": -2.347, "LDA": -2.74, "one-shot HSE06": -2.142, "methods_agree_on_the_sign": "yes"}}, "r²SCAN+rVV10_stress": {"about": "The film's stress beyond its crystal's, as the mean of its two faces. It's positive where a face would shrink, and x is along the cell's first axis.", "surface_stress_N_per_m": {"xx": 5.43, "yy": 2.99, "xy": 0.14}}, "r²SCAN+rVV10_polarisation": {"the_crystal's_bound_charge_by_formal_charges": "1.73 e on each face of the cell (31 μC/cm²), positive on the bottom", "opposite_charge_of_the_moved_ions_e": 2, "cations'_mean_shift_against_the_anions_along_x_y_and_the_normal_A": {"in_the_crystal": [0.204, -0.127, -0.16], "in_the_film's_middle": [0.205, -0.132, -0.178]}, "about_that_shift": "The film's is the crystal's, plus the mean change in each middle cation's offset from the centre of the 8 anions that are its nearest in the unstrained crystal.", "that_shift_in_the_middle_along_the_crystal's_as_percent_of_it": 104}, "levels_eV": {"the_top's_vacuum_over_the_bottom's": {"r²SCAN+rVV10": -0.64, "r²SCAN": -0.64, "PBEsol": -0.59, "LDA": -0.58}, "about_the_edges": "Against the vacuum beside each face. The film's own edges are its last filled and first empty levels, wherever in the film they lie. The crystal's edges are those of the bulk, placed by the mean potential at the middle layers' cations, so they leave out surface states and confinement.", "the_film's_own_edges": {"r²SCAN+rVV10": {"top": {"ionisation_energy": 5.94, "electron_affinity": 1.88}, "bottom": {"ionisation_energy": 6.58, "electron_affinity": 2.52}, "gap": 4.06}, "one-shot HSE06": {"top": {"ionisation_energy": 6.71, "electron_affinity": 1.41}, "bottom": {"ionisation_energy": 7.35, "electron_affinity": 2.05}, "gap": 5.3}}, "the_crystal's_edges": {"r²SCAN+rVV10": {"top": {"ionisation_energy": 6.38, "electron_affinity": 1.83}, "bottom": {"ionisation_energy": 7.02, "electron_affinity": 2.48}, "gap": 4.55}, "one-shot HSE06": {"top": {"ionisation_energy": 7.13, "electron_affinity": 1.35}, "bottom": {"ionisation_energy": 7.77, "electron_affinity": 1.99}, "gap": 5.78}}, "change_in_the_crystal's_ionisation_energy_from_the_bare_film_as_the_faces'_mean": {"r²SCAN+rVV10": -0.6, "one-shot HSE06": -0.6, "methods_agree_on_the_sign": "yes"}}, "r²SCAN+rVV10_structure": {"about": "Coordinations are Hoppe's effective ones, with their weighted bond lengths. An anion's charge is Bader's, with its hydrogens'. A face's anions are those down to 1.2 Å under its outer layer of cations.", "space_group_within_0.05_A": "P1", "its_cut_leaves_two_like_faces": false, "the_crystal": {"coordination": 6.8, "bond_A": 2.139, "bader_charge_e": 2.67, "anions": ["8 O on 3 cations at 2.11 Å, -1.33 e", "8 O on 4 cations at 2.18 Å, -1.35 e"]}, "layers_of_cations_from_the_top": {"coordination": [5.9, 6.8, 6.8, 6.8, 6.7, 6.0], "bond_A": [2.119, 2.139, 2.139, 2.14, 2.139, 2.141], "bader_charge_e": [2.65, 2.68, 2.67, 2.67, 2.67, 2.65]}, "spacings_between_them_A": [2.938, 2.952, 2.947, 2.943, 2.962], "their_changes_from_the_crystal's_percent": [-0.4, 0.1, -0.1, -0.2, 0.4], "each_face's_anions_and_any_foreign_ones_inside": {"top": ["2 O on 2 cations at 2.00 Å, -1.27 e", "8 O on 3 cations at 2.15 Å, -1.34 e", "4 O on 4 cations at 2.18 Å, -1.33 e", "2 OH on 2 cations at 2.20 Å, -0.71 e"], "bottom": ["2 O on 2 cations at 2.02 Å, -1.28 e", "8 O on 3 cations at 2.18 Å, -1.33 e", "4 O on 4 cations at 2.19 Å, -1.35 e", "2 OH on 2 cations at 2.27 Å, -0.69 e"]}, "cell_A": [[7.142, 0.0, 0.0], [7.083, 12.71, 0.0], [0.0, 0.0, 32.8]], "fractional_positions": {"H": "0.6267 0.3165 0.7868; 0.6267 0.8165 0.7868; 0.3849 0.9214 0.2133; 0.3849 0.4214 0.2132", "O": "0.5843 0.7934 0.7628; 0.5843 0.2934 0.7628; 0.0775 0.1458 0.7517; 0.0775 0.6458 0.7517; 0.6496 0.5915 0.7451; 0.6496 0.0915 0.7451; 0.1368 0.8275 0.7433; 0.1368 0.3274 0.7433; 0.4792 0.4822 0.7299; 0.4792 0.9822 0.7299; 0.0125 0.0028 0.7064; 0.0125 0.5028 0.7064; 0.4728 0.7514 0.6960; 0.4728 0.2514 0.6960; 0.8468 0.7968 0.6942; 0.8468 0.2968 0.6942; 0.2704 0.6377 0.6708; 0.2704 0.1377 0.6708; 0.7394 0.9867 0.6614; 0.7394 0.4867 0.6614; 0.3283 0.9319 0.6581; 0.3283 0.4320 0.6581; 0.8167 0.6563 0.6542; 0.8167 0.1563 0.6542; 0.1403 0.8302 0.6382; 0.1403 0.3302 0.6382; 0.6724 0.8409 0.6162; 0.6724 0.3409 0.6162; 0.1354 0.5905 0.6069; 0.1354 0.0905 0.6069; 0.5165 0.6359 0.6036; 0.5165 0.1359 0.6036; 0.9243 0.9793 0.5804; 0.9243 0.4793 0.5804; 0.3931 0.8319 0.5722; 0.3931 0.3319 0.5722; 0.9892 0.7730 0.5689; 0.9892 0.2730 0.5689; 0.4762 0.4984 0.5638; 0.4762 0.9984 0.5638; 0.7998 0.6715 0.5485; 0.7998 0.1715 0.5485; 0.3333 0.6818 0.5264; 0.3333 0.1818 0.5264; 0.7939 0.4303 0.5166; 0.7939 0.9303 0.5166; 0.1713 0.4793 0.5139; 0.1713 0.9793 0.5139; 0.5823 0.3200 0.4908; 0.5823 0.8200 0.4908; 0.0508 0.6748 0.4823; 0.0508 0.1748 0.4823; 0.6502 0.6138 0.4789; 0.6502 0.1138 0.4789; 0.1362 0.3397 0.4741; 0.1362 0.8397 0.4741; 0.4584 0.5134 0.4591; 0.4584 0.0134 0.4591; 0.9927 0.5237 0.4366; 0.9927 0.0237 0.4366; 0.4539 0.2710 0.4269; 0.4539 0.7710 0.4269; 0.8260 0.3217 0.4234; 0.8260 0.8217 0.4234; 0.2416 0.1610 0.4006; 0.2416 0.6610 0.4006; 0.7074 0.5176 0.3930; 0.7074 0.0176 0.3930; 0.3137 0.4551 0.3896; 0.3137 0.9551 0.3896; 0.7963 0.1813 0.3838; 0.7963 0.6813 0.3838; 0.1146 0.3551 0.3722; 0.1146 0.8551 0.3722; 0.6534 0.3647 0.3448; 0.6534 0.8647 0.3448; 0.1113 0.1131 0.3365; 0.1113 0.6131 0.3365; 0.4878 0.1631 0.3328; 0.4878 0.6631 0.3328; 0.8882 0.0042 0.3130; 0.8882 0.5042 0.3130; 0.3408 0.3697 0.3079; 0.3408 0.8697 0.3079; 0.9801 0.2953 0.2985; 0.9801 0.7953 0.2985; 0.4483 0.0246 0.2943; 0.4483 0.5246 0.2943; 0.7600 0.7050 0.2746; 0.7600 0.2050 0.2746; 0.3153 0.2002 0.2518; 0.3154 0.7002 0.2518; 0.7739 0.9505 0.2470; 0.7739 0.4505 0.2470; 0.0788 0.0279 0.2456; 0.0787 0.5279 0.2456; 0.4430 0.3624 0.2317; 0.4431 0.8624 0.2317", "Hf": "0.3239 0.1593 0.7285; 0.3239 0.6593 0.7285; 0.3269 0.8955 0.7214; 0.3269 0.3955 0.7214; 0.0059 0.9978 0.6374; 0.0059 0.4978 0.6374; 0.9897 0.7421 0.6358; 0.9897 0.2421 0.6358; 0.6662 0.8373 0.5480; 0.6662 0.3373 0.5480; 0.6539 0.5815 0.5443; 0.6539 0.0815 0.5443; 0.3256 0.6788 0.4581; 0.3256 0.1788 0.4581; 0.3132 0.4230 0.4550; 0.3132 0.9230 0.4550; 0.9865 0.5191 0.3686; 0.9865 0.0191 0.3686; 0.9718 0.2658 0.3645; 0.9718 0.7658 0.3645; 0.6433 0.3664 0.2783; 0.6433 0.8664 0.2783; 0.6343 0.1022 0.2750; 0.6343 0.6022 0.2750", "Zr": "0.8165 0.6686 0.7218; 0.8165 0.1686 0.7218; 0.8126 0.9335 0.7203; 0.8126 0.4335 0.7203; 0.4856 0.7662 0.6321; 0.4856 0.2662 0.6321; 0.4723 0.5125 0.6284; 0.4723 0.0125 0.6284; 0.1420 0.6098 0.5421; 0.1420 0.1098 0.5421; 0.1328 0.3534 0.5393; 0.1328 0.8534 0.5393; 0.8031 0.4501 0.4523; 0.8031 0.9501 0.4523; 0.7917 0.1951 0.4490; 0.7917 0.6951 0.4490; 0.4597 0.2919 0.3627; 0.4597 0.7919 0.3627; 0.4523 0.0366 0.3597; 0.4523 0.5366 0.3597; 0.1230 0.6367 0.2747; 0.1230 0.1367 0.2747; 0.1236 0.3861 0.2663; 0.1236 0.8861 0.2663"}}, "run_times": ["a search of the faces with the learned potential PET-MAD, 5 runs (72 to 150 atoms): 229 to 909 s each on 16 vCPUs (AMD EPYC, Intel Xeon).", "relaxations with the learned potential PET-MAD, 3 runs (72 to 150 atoms): 43 to 79 s each on 8 vCPUs (AMD EPYC, Intel Xeon).", "a film's PBEsol single point in Quantum ESPRESSO (72 atoms): 1,368 s on 16 vCPUs (AMD EPYC).", "a crystal's PBEsol single point in Quantum ESPRESSO (12 atoms): 86 s on 8 vCPUs (AMD EPYC)."]}